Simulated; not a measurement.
{"formula": "BaPd3AsP", "space_group": "Cmcm", "property": "plasma frequency and Fermi velocity", "method": {"name": "r²SCAN", "program": "The DFT code and BoltzTraP2 26.3.1", "known_error": "In our tests on 28 metals, its plasma frequencies missed the measured ones by 13% in the median and were mostly too high, most of all in the magnets Fe and FeSn, at 1.7 and 2.6 times the measured."}, "notes": ["BoltzTraP2 interpolated the bands from 155 irreducible k-points. The sums over the Fermi surface are at 300 K, without spin–orbit coupling. The plasma frequency is Drude's, unscreened. All electrons are taken to have one mean free path λ, which isn't calculated. Correlations that make electrons heavier are left out."], "structure": {"cell": {"a": 6.814, "b": 12.16, "c": 6.334}, "sites": [["Ba", "4c", 0, 0.2461, 0.25], ["Pd", "4c", 0, 0.7684, 0.25], ["Pd", "8e", 0.2978, 0, 0], ["As", "4c", 0, 0.9643, 0.25], ["P", "4c", 0, 0.5839, 0.25]], "relaxed_in": "r²SCAN", "starting_structure": "a calculated one from the Alexandria database"}, "values": {"plasma_frequency_eV": 2.99, "rms_fermi_velocity_1e5_m_per_s": 4.14, "resistivity_times_mean_free_path_1e-16_ohm_m2": 25.0, "lowest_plasma_frequency_eV": 2.09, "highest_plasma_frequency_eV": 3.49, "resistivity_times_mean_free_path_along_best_axis_1e-16_ohm_m2": 17.8, "resistivity_times_mean_free_path_along_worst_axis_1e-16_ohm_m2": 42.5}, "ground_state": {"method": "r²SCAN", "program": "dft", "energy_above_hull_meV_per_atom": 83, "magnetic_order": "none"}, "notes_on_the_results": {"notes": ["The plasma frequency is 3.49 eV along b, 3.20 along c and 2.09 along a, with a root mean square of 2.99. On their own k-mesh, these sums have 0.44 states per eV and atom at the Fermi level.", "The resistivity times λ is 17.8 × 10⁻¹⁶ Ω m² along b, 24.8 along c and 42.5 along a, with a harmonic mean of 25.0."]}, "run_times": {"this_property": ["r²SCAN single point with band energies, 3 runs (12 atoms, 180 k-points): from 15 s (bands at 155 k-points) to 31 s (bands at 320 k-points) on 16 vCPUs (Intel Xeon), summing to 66 s.", "BoltzTraP2, band interpolation and Boltzmann transport, 2 runs (12 atoms, 4 bands): 3 s (60 irreducible k-points) and 3 s (155 irreducible k-points) on 4 vCPUs (Intel Xeon).", "Together these used 18 vCPU-minutes."]}}